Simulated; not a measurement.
{"formula": "GeS2", "space_group": "Fdd2", "property": "surface energy and band edges", "of": {"face": "(0 1 1)", "terminations": ["S, with GeS at 0.98 Å and Ge at 1.78 Å beneath it as cut", "S, with 2 S at 1.71 Å beneath it as cut"]}, "method": {"name": "r²SCAN+rVV10 on a slab, with HSE06 for the band edges that are marked so", "program": "dft", "known_error": "We haven't tested such a face's values against measurement."}, "notes": ["The cut isn't flat, but goes round some atoms.", "The cut breaks 2.9 Ge–S (2.22 Å) bonds per nm², for the two new faces together.", "The slab's two sides differ, so its energy and stress are their means, and any pair of numbers is in the order of the terminations.", "The slab is bare and stoichiometric. A learned potential (PET-OMat) chose its cut and starting positions, from which r²SCAN+rVV10 relaxed it, with its middle held. A reconstruction may have been missed.", "The remaining notes are on the crystal's structure and ground state.", "The gap in r²SCAN+rVV10 is typically 20 to 30% too narrow, by our tests."], "caution": "Some of these results are doubtful; see the notes after them.", "values": {"mean_surface_energy_J_per_m2": 0.29, "ionisation_energy_eV": null, "electron_affinity_eV": null, "mean_tensile_surface_stress_averaged_over_directions_N_per_m": -0.1, "outer_atoms_move_out_from_slab_middle_A": [{"S": 0.02}, {"S": -0.63}]}, "structure": {"cell": {"a": 11.762, "b": 22.525, "c": 6.885}, "sites": [["Ge", "8a", 0, 0, 0], ["Ge", "16b", 0.1243, 0.1124, 0.2664], ["S", "16b", 0.0497, 0.4258, 0.3032], ["S", "16b", 0.0595, 0.3716, 0.8174], ["S", "16b", 0.0907, 0.2712, 0.4115]], "relaxed_in": "r²SCAN+rVV10", "starting_structure": "a calculated one from the Materials Project", "slab": {"atoms": 108, "thickness_A": 19.8, "surface_cell": {"a": 11.76, "b": 11.78, "gamma": 90.0}}}, "ground_state": {"method": "r²SCAN+rVV10", "program": "dft", "energy_above_hull_meV_per_atom": 6, "magnetic_order": "none"}, "notes_on_the_results": {"notes": ["Once relaxed, the slab seems to have an electric field inside, which tilts its levels from one face to the other. So its levels are unreliable, and aren't given as values.", "Relaxing forms new S–S bonds of 2.06 Å.", "It moves Ge atoms by up to 1.4 Å, so the values are of a face that has rearranged, and may no longer end as it was cut.", "The remaining notes are on the crystal's structure and ground state.", "The crystal's relaxation began in space group P1 with 18 atoms in the primitive cell, and ended within 0.03 Å of the higher symmetry of space group Fdd2.", "The crystal lies 6 meV per atom above another structure of this formula, a measured one (COD 1528803) in space group I-42d."]}, "run_times": {"this_property": ["The learned potential PET-OMat, first guess at the structure, which DFT may not use (18 atoms): 10 s on 4 vCPUs (AMD EPYC).", "The learned potential PET-OMat, screening and relaxations of candidate slabs, 4 runs (at most 128 atoms): from 73 s (1 face) to 9.4 min (13 faces) on 16 vCPUs (AMD EPYC), summing to 16 min.", "r²SCAN+rVV10 single point, 28 runs: from 7 s (18 atoms, 30 k-points) to 9.9 min (108 atoms, 25 k-points, cell with vacuum) on 16 vCPUs (Intel Xeon), summing to 59 min.", "r²SCAN+rVV10 relaxation in a fixed cell, 6 runs (cell with vacuum): from 61 s (54 atoms, 6 k-points, 8 steps) to 4.8 min (108 atoms, 6 k-points, 10 steps) on 16 vCPUs (Intel Xeon), summing to 16 min.", "r²SCAN+rVV10 single point with band energies, 4 runs: from 9 s (18 atoms, 24 k-points, bands at 1 k-point) to 4.5 min (108 atoms, 6 k-points, bands at 17 k-points, cell with vacuum) on 16 vCPUs (Intel Xeon), summing to 11 min.", "r²SCAN+rVV10 single point with band energies (18 atoms, 18 k-points, bands at 1 k-point): 31 s on 4 vCPUs (Intel Xeon).", "HSE06 single point with band energies (18 atoms, 24 k-points, bands at 4 k-points): 48 s on 32 vCPUs (Intel Xeon).", "HSE06 single point, 2 runs (4 k-points, cell with vacuum): 64 s (36 atoms) and 6.5 min (72 atoms) on 16 vCPUs (Intel Xeon).", "Together these used 30 vCPU-hours.", "These runs were for 5 cuts of its faces together."]}}